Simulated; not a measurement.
{"formula": "Ba4Hf3S10", "space_group": "I4/mmm", "property": "Seebeck coefficient against doping and temperature", "of": {"carriers": "holes"}, "method": {"name": "Boltzmann equation at a constant relaxation time, on r²SCAN's bands with spin–orbit coupling and without rVV10", "program": "The DFT code and BoltzTraP2 26.3.1", "known_error": "In our tests on 18 doped crystals with gaps under 1 eV in r²SCAN, it missed 76 measured coefficients by 24 μV/K in the median, and nine in ten by under 100. Our checks add no k-points between the lines that a note describes, so a value can occasionally be off by several times what they show, above all where many bands cross near an edge, as in a supercell."}, "notes": ["Each mass is that of one parabolic band with as many holes and the same conductivity or Seebeck coefficient. Those are of the holes alone, and count the undoped crystal's own among them.", "While one sign of carrier conducts, the coefficient depends on how the relaxation time changes with energy, and not on its length. The second set of values has scattering in proportion to the density of states, which in doped crystals missed measurements by more, nearly always falling short, and sometimes had the wrong sign.", "Doping only moves the Fermi level in the static crystal's bands, which is crude at 10²¹ per cm³. Phonon drag and polarons are left out, and whether the crystal can be so doped or so heated isn't calculated."], "caution": "Some of these results are doubtful; see the notes after them.", "values": {"net_doping_per_cm3": [1e+18, 1e+19, 1e+20, 1e+21], "seebeck_coefficient_microvolt_per_K": {"300 K": [644, 447, 263, 102], "600 K": [734, 537, 340, 147], "900 K": [62, 556, 376, 178]}, "seebeck_coefficient_with_scattering_by_density_of_states_microvolt_per_K": {"300 K": [542, 346, 173, 118], "600 K": [687, 507, 317, 157], "900 K": [-538, 397, 364, 174]}, "seebeck_coefficient_by_axis_microvolt_per_K": {"a": {"300 K": [670, 472, 284, 107], "600 K": [744, 547, 350, 151], "900 K": [40, 560, 380, 181]}, "c": {"300 K": [550, 353, 165, 36], "600 K": [643, 444, 249, 67], "900 K": [663, 499, 303, 128]}}, "conductivity_over_relaxation_time_1e18_per_ohm_m_s": {"300 K": [0.016, 0.16, 1.5, 13], "600 K": [0.014, 0.14, 1.4, 13], "900 K": [0.03, 0.14, 1.3, 13]}, "conductivity_over_relaxation_time_by_axis_1e18_per_ohm_m_s": {"a": {"300 K": [0.019, 0.19, 1.8, 18], "600 K": [0.018, 0.18, 1.8, 19], "900 K": [0.043, 0.19, 1.9, 19]}, "c": {"300 K": [0.01, 0.099, 0.77, 2.6], "600 K": [0.004, 0.04, 0.37, 2.0], "900 K": [0.0031, 0.026, 0.25, 1.7]}}, "undoped_seebeck_coefficient_microvolt_per_K": {"600 K": -627, "900 K": -421}, "undoped_seebeck_coefficient_with_scattering_by_density_of_states_microvolt_per_K": {"600 K": -839, "900 K": -566}, "undoped_seebeck_coefficient_by_axis_microvolt_per_K": {"a": {"600 K": -649, "900 K": -431}, "c": {"600 K": 947, "900 K": 630}}, "undoped_conductivity_over_relaxation_time_1e18_per_ohm_m_s": {"600 K": 0.0012, "900 K": 0.044}, "undoped_conductivity_over_relaxation_time_by_axis_1e18_per_ohm_m_s": {"a": {"600 K": 0.0017, "900 K": 0.065}, "c": {"600 K": 4.7e-05, "900 K": 0.0013}}, "undoped_carriers_of_each_sign_per_cm3": {"600 K": 1.1e+16, "900 K": 4.4e+17}, "fermi_level_below_the_valence_band_top_eV": {"300 K": [-0.12, -0.06, 0.0, 0.09], "600 K": [-0.31, -0.19, -0.07, 0.08], "900 K": [-0.5, -0.33, -0.15, 0.06]}, "conductivity_mass_in_electron_masses": {"300 K": [1.8, 1.8, 1.9, 2.2], "600 K": [2.1, 2.1, 2.1, 2.2], "900 K": [2.1, 2.1, 2.1, 2.1]}, "seebeck_mass_in_electron_masses": {"300 K": [3.2, 3.2, 3.5, 3.7], "600 K": [3.3, 3.3, 3.3, 3.0], "900 K": [2.9, 2.9, 2.9, 2.6]}, "highest_power_factor_over_relaxation_time_1e10_W_per_m_K2_s": {"300 K": 16, "600 K": 29, "900 K": 42}, "doping_at_that_power_factor_per_cm3": {"300 K": 5e+20, "600 K": 8e+20, "900 K": 1e+21}, "seebeck_coefficient_at_that_power_factor_microvolt_per_K": {"300 K": 147, "600 K": 170, "900 K": 178}, "gap_of_these_bands_eV": 0.96}, "structure": {"cell": {"a": 4.962, "c": 35.46}, "sites": [["Ba", "4e", 0, 0, 0.2999], ["Ba", "4e", 0, 0, 0.4322], ["Hf", "2a", 0, 0, 0], ["Hf", "4e", 0, 0, 0.1425], ["S", "4c", 0, 0.5, 0], ["S", "4e", 0, 0, 0.0703], ["S", "4e", 0, 0, 0.2125], ["S", "8g", 0, 0.5, 0.1389]], "relaxed_in": "r²SCAN+rVV10", "starting_structure": "a calculated one from the Materials Project"}, "ground_state": {"method": "r²SCAN+rVV10", "program": "dft", "energy_above_hull_meV_per_atom": 10, "magnetic_order": "none"}, "notes_on_the_results": {"notes": ["The undoped crystal's own electrons and holes change the coefficient by 10 μV/K or more up to 10¹⁹ per cm³ at 900 K, and the second set's often at heavier doping and lower temperature too. Those values hang on the gap, and on giving electrons and holes the same relaxation time. r²SCAN usually makes a gap too narrow. HSE06 gives these bands a gap of 1.43 eV.", "The bands have a gap of 0.96 eV, against a gap of 0.98 eV without spin–orbit coupling.", "The sums count the calculated bands' states within 1.2 eV of the band edges, with BoltzTraP2's limit on the Fermi function's argument (fd._FD_XMAX) set to 60. For the second set, our script finds the mean squared velocity at each energy in bins of 0.005 meV, on up to eight randomly shifted k-meshes.", "BoltzTraP2 interpolated the bands from 410 k-points that symmetry leaves distinct, and misses further points near the edges by about 1 meV. The crystal's lattice planes lie up to 17.7 Å apart, so each k-point near a band edge was put on a line of 16 across the zone, at right angles to those planes. As a check, the sums were repeated with lines of half as many, and with a Fourier series that is smoother from one line to the next, each time with other random shifts. That changes the given tables of Seebeck coefficients and conductivities by 4% or less, with a coefficient's size taken as at least 86 μV/K and at most 500.", "The undoped values hang on the gap, and the coefficient above all on the assumption that electrons and holes have the same relaxation time. At 600 K they hold only for a perfect crystal, since a real one's defects can outnumber so few carriers. At 300 K so few carriers cross the gap that they aren't given.", "The values without an axis are for grains of all orientations side by side. It can conduct under 5% as well along c as it does at best, so the coefficient there is of little use, and a few carriers of the other sign can set it.", "The highest power factor is sought among the dopings of 10¹⁷ to 10²¹ per cm³ that give the coefficient the carriers' own sign, and leave the Fermi level within 0.5 eV of the gap. At 900 K it is still rising at one of those limits.", "The remaining notes are on the crystal's structure and ground state.", "At its size, the gap in r²SCAN+rVV10 is typically 20 to 40% too narrow, by our tests, and can be under half the real one."]}, "run_times": {"this_property": ["r²SCAN single point, 2 runs (17 atoms): 6 s (25 k-points) and 17 s (128 k-points) on 4 vCPUs (Intel Xeon 6975P-C).", "r²SCAN single point with band energies (17 atoms, 49 k-points, bands at 44 k-points): 47 s on 4 vCPUs (Intel Xeon Platinum 8488C).", "r²SCAN single point with band energies (17 atoms, 49 k-points, bands at 7 k-points): 5 s on 16 vCPUs (AMD EPYC).", "r²SCAN+SOC single point with band energies, 5 runs (17 atoms, 49 k-points): from 30 s (bands at 21 k-points) to 2.4 min (bands at 143 k-points) on 16 vCPUs, summing to 7.4 min.", "BoltzTraP2, band interpolation and Boltzmann transport, 3 runs (17 atoms, 15 bands): from 9 s (225 irreducible k-points) to 24 s (410 irreducible k-points) on 4 vCPUs (AMD EPYC), summing to 53 s.", "Together these used 2.1 vCPU-hours."]}}